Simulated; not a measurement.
{"formula": "Eu3Pd4P4", "space_group": "Pmmm", "property": "magnetic ground state among collinear orders", "method": {"name": "r²SCAN", "program": "dft", "known_error": "On compounds whose moments are Eu's in our tests, it told rightly whether a magnet has a net moment or is an antiferromagnet in 40 of 65, gave a net moment to 25 of the 51 antiferromagnets, and gave moments to all 6 that have no magnetic order. Its competing phases and elements may have used any of our builds. Put on one zero, their energies agreed within 0.13 meV per atom in nine of ten, but about one magnetic run in fifty ended in another state."}, "notes": ["The moments are spins alone, and a site's is that within a sphere whose radius is about 0.4 of its atom's shortest bond.", "A label such as Eu1 counts that element's sites, in the structure's order.", "The polarisation is averaged over about 0.1 eV.", "Eu's filled 4f levels lie too high, and can add states of one spin at the Fermi level, so the polarisation may be far too large.", "r²SCAN puts Eu's filled 4f levels too high, which narrows the gap of a compound of divalent Eu or closes it, and its volume can be 5% too small. It also binds trivalent Eu too weakly, by about 0.6 eV for each Eu atom beyond its usual error, in our test against measurement.", "r²SCAN can choose the wrong magnetic order in a metal."], "caution": "Some of these results are doubtful; see the notes after them.", "structure": {"cell": {"a": 4.116, "b": 4.144, "c": 12.233}, "sites": [["Eu", "1a", 0, 0, 0], ["Eu", "2r", 0, 0.5, 0.2955], ["Pd", "1c", 0, 0, 0.5], ["Pd", "1h", 0.5, 0.5, 0.5], ["Pd", "2s", 0.5, 0, 0.1892], ["P", "2s", 0.5, 0, 0.3837], ["P", "2t", 0.5, 0.5, 0.0937]], "relaxed_in": "r²SCAN", "starting_structure": "a guess, made by putting other elements into another crystal's structure, and relaxing or resizing it with learned potentials"}, "values": {"magnetic_order": "ferromagnetic", "kind_of_order_is_decided_in_this_method": false, "net_moment_μB_per_formula_unit": 20.35, "magnetisation_T": 1.14, "site_moments_μB": {"Eu1": 6.71, "Eu2": 6.71, "Pd3": -0.05, "P1": -0.04, "P2": -0.05}, "spin_polarisation_at_fermi_level_percent": 68, "list_of_orders": [{"order": "parallel spins", "energy_meV_per_magnetic_atom": 0}, {"order": "spins opposed in all of the Eu1–Eu1 pairs at 4.12 Å, half at 4.14 Å, 1/4 of the Eu1–Eu2 pairs at 4.17 Å and half of the Eu2–Eu2 pairs at 5.00 Å", "energy_meV_per_magnetic_atom": 3.3}, {"order": "spins opposed in all of the Eu1–Eu1 pairs at 4.12 Å, none at 4.14 Å, all of the Eu1–Eu2 pairs at 4.17 Å and none of the Eu2–Eu2 pairs at 5.00 Å", "energy_meV_per_magnetic_atom": 3.3}]}, "ground_state": {"method": "r²SCAN", "program": "dft", "energy_above_hull_meV_per_atom": 0}, "notes_on_the_results": {"notes": ["By their coarse meshes of k-points, the list's energies can be several meV off.", "The magnetic order is undecided, since the lowest states are too close to rank with confidence. One of them has opposed spins and no net moment, and the values are for another.", "This is the lowest state found from 18 collinear starts. The list's distances and energies, per Eu, are from rougher runs with fewer k-points, on the structure relaxed from parallel spins. With the two compared states relaxed and with the full k-points, the best other state (spins opposed in all of the Eu1–Eu1 pairs at 4.12 Å, none at 4.14 Å, all of Eu1–Eu2 at 4.17 Å and none of Eu2–Eu2 at 5.00 Å) lies 0.6 meV per Eu higher. The list leaves out further states, from +3.8 up."]}}